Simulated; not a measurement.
{"material": "amorphous SiO₂/largely crystalline HfO₂ with an oxide layer of 75% Ti and 25% Dy", "family": "dipole layers between amorphous silica and largely crystalline hafnia", "design": {"dopant": "Dy", "codopant": "Ti", "share": 75}, "added_cations_1e14_per_cm2": {"Dy": 1.81, "Ti": 5.44}, "method": "Learned potentials made this structure. NEP89 quenched the two films, and PET-MAD relaxed them, and then, with every mass set to 25 u, melted the middle of the stack at 5000 K, held it at 3200 K for 4.5 ps, cooled it to 1400 K in 9 ps and then to 100 K, and relaxed it. r²SCAN in our DFT code at 500 eV (PAW, Γ point, dipole correction) then relaxed it for up to 12 steps, towards 0.12 eV/Å. Atoms tagged 0 stayed where the potentials put them, and those tagged 2 moved as one body. The undoped stacks' and crystalline oxides' values were calculated beforehand in our DFT code, with the same PAW files. A threshold shift is the vacuum step of a blank, which is the same stack with a layer of HfO₂, less this stack's. The learned potential is poor for open 4f shells, so it melted Y in place of Dy, and only the DFT relaxation tells the two apart. There Dy is trivalent, with its 4f electrons held in the core, so their levels are left out of the gap.", "check_against_measurements": "This method missed its check: for six elements, differences between mean shifts were 0.32 V off, where 0.25 was allowed and predicting no change gives 0.44. That supports a large change's direction, and not its size. The other quantities are unchecked. Measured with Dy alone, in other stacks: about −0.25 V from a 1 nm cap, of which an unknown share reached the interface (Van Elshocht et al., Journal of Vacuum Science and Technology B 27, 209, 2009). Measured with Ti alone, in other stacks: about +0.25 V for 1 nm of its oxide (Maeng et al., Applied Physics Letters 96, 082905, 2010).", "limits": "There is no silicon channel, gate metal or fixed charge, and the layer was put at the interface by hand. The potentials have no explicit long-range electrostatics. PET-MAD's energies favour large dipoles more than r²SCAN's do, so it probably exaggerates differences between layers. The slab's free faces can set its gap. The melt's height is fixed by an assumed volume for each oxide, which the added thickness mostly repeats.", "note": "This is one small glass. Its step scatters from glass to glass by 0.6 to 1.2 V, depending on the layer, so only the mean of many is a prediction. A state's shares are as our DFT code divides it among the atoms, and another division would give other shares.", "caution": "Some of these results are doubtful; see the notes after them.", "zero_of_the_shifts": "The blank only adds HfO₂ to HfO₂, which should shift nothing, yet its vacuum step lies 0.26 ± 0.05 V from that of the stack with no layer, for an unknown cause. So the zero of these shifts is unsure by about that much, and those from the blank were mostly more negative than the measured ones. This layer's mean shift is negative from the blank and positive from the stack with no layer, so the calculation doesn't show which way it moves a threshold.", "threshold_shift_of_all_cells_V": {"mean": -0.011, "standard_error": 0.064, "cells": 127, "mean_from_the_stack_with_no_layer": 0.257}, "r2SCAN": {"vacuum_step_hafnia_less_silica_eV": -1.493, "slab_gap_eV": 3.486, "highest_filled_state_shares": {"O": 0.94, "Si": 0.02, "Hf": 0.02, "Ti": 0.02, "Dy": 0.0}, "lowest_empty_state_shares": {"O": 0.24, "Si": 0.0, "Hf": 0.04, "Ti": 0.71, "Dy": 0.01}, "threshold_shift_V": 0.065, "largest_force_left_eV_per_angstrom": 0.06, "dopants": {"Dy": {"effective_coordination_number": 5.98, "oxygen_bond_angstrom": 2.29, "share_of_its_oxygens_on_Si": 0.31, "share_of_its_oxygens_on_Hf": 0.62}, "Ti": {"effective_coordination_number": 4.03, "oxygen_bond_angstrom": 1.859, "share_of_its_oxygens_on_Si": 0.32, "share_of_its_oxygens_on_Hf": 0.55}}, "Si_O_Si_bridges": 41, "oxygens_on_one_Si": 14, "O_O_bonds": 0}, "structure_from_the_learned_potentials": {"cell_angstrom": [10.5, 10.5, 29.0], "elements": "O Si Si Si O O O Si O O O Si Si O Si O Si Si Si O Si O O Si O O O Si Si O O O O O Si O O Si O O Si O O O O Si O O Si O O O O Si O Si O O O Si Si O O Si O O O O O O O O O O O O O O O Hf O O O Hf O O O Hf O O Hf O Hf O O O O Hf O O O Hf O O Hf O O Hf Hf Hf O O O Hf O Hf O O O O O Hf Hf Hf Hf O O O Hf Hf O O Hf O O O Hf Hf Hf O Hf O O O Ti O Dy Ti Ti O O O Ti O O O O O Ti O O Dy O O O O Ti", "tags": "00111100000110111001000110100110001110100111110011010100111110001101111012212111111212121221211121122221122121122121221212122111122212221121222111111111111111111111111", "positions_angstrom": [[3.377, 3.662, 6.012], [4.443, 4.417, 6.996], [7.273, 6.73, 9.06], [1.53, 2.111, 14.379], [3.891, 8.742, 14.246], [2.052, 7.437, 12.438], [4.053, 10.207, 8.461], [3.452, 9.07, 7.458], [10.32, 10.194, 5.825], [0.429, 7.787, 7.109], [9.6, 4.135, 7.323], [5.81, 9.255, 11.885], [5.312, 0.213, 9.323], [0.727, 4.237, 5.368], [7.472, 1.444, 15.696], [4.263, 2.778, 10.987], [0.768, 8.056, 11.567], [1.226, 7.245, 8.457], [0.24, 4.218, 8.442], [6.055, 4.34, 12.564], [5.361, 7.169, 6.94], [0.87, 9.965, 8.28], [9.397, 2.346, 5.335], [7.899, 9.331, 9.679], [0.555, 1.196, 10.318], [4.699, 8.564, 6.554], [9.587, 2.648, 12.164], [9.644, 3.925, 5.736], [10.428, 0.563, 8.956], [1.09, 9.627, 11.708], [9.1, 10.356, 9.576], [4.219, 6.012, 6.873], [7.773, 5.666, 7.968], [6.551, 6.678, 5.948], [0.429, 0.578, 11.857], [7.133, 6.567, 13.27], [10.269, 3.827, 9.916], [0.819, 9.331, 6.78], [6.135, 2.259, 16.074], [2.749, 7.837, 8.295], [1.814, 3.294, 6.215], [8.389, 7.902, 9.116], [1.321, 1.36, 12.963], [2.957, 9.532, 18.324], [9.816, 7.697, 12.214], [3.572, 7.753, 13.031], [6.019, 4.172, 6.603], [0.948, 5.666, 8.553], [8.48, 1.605, 12.7], [5.47, 1.758, 8.928], [9.992, 1.498, 7.702], [7.301, 8.962, 11.182], [1.41, 1.772, 5.804], [5.015, 3.155, 9.592], [2.364, 9.515, 6.329], [7.235, 5.285, 6.458], [6.658, 9.955, 8.864], [6.391, 3.895, 10.054], [0.801, 7.692, 9.984], [9.958, 4.083, 11.507], [6.954, 4.866, 11.257], [4.112, 3.984, 8.52], [5.928, 7.349, 8.468], [10.37, 1.303, 6.121], [6.811, 6.307, 10.544], [0.587, 4.8, 12.359], [1.483, 3.366, 7.813], [9.39, 0.265, 12.435], [5.183, 10.478, 10.965], [7.1, 1.703, 11.844], [4.636, 8.127, 11.827], [8.346, 4.826, 5.342], [6.45, 9.305, 13.398], [3.388, 5.421, 21.848], [10.387, 0.17, 21.845], [8.884, 1.446, 19.869], [6.887, 7.948, 21.658], [4.842, 1.709, 13.735], [8.758, 8.1, 14.816], [4.965, 0.102, 18.246], [1.436, 4.63, 16.361], [0.294, 1.946, 17.85], [2.734, 3.223, 14.329], [10.388, 3.947, 23.233], [1.804, 4.164, 19.751], [8.636, 2.653, 23.605], [8.663, 3.905, 19.793], [1.638, 1.284, 22.127], [5.076, 9.344, 19.864], [5.137, 7.906, 23.613], [3.388, 3.946, 23.23], [7.306, 10.338, 15.847], [5.139, 1.283, 22.127], [8.649, 6.735, 20.013], [1.55, 7.144, 19.93], [6.626, 4.139, 18.357], [3.386, 2.694, 21.644], [5.62, 9.119, 15.426], [5.092, 1.806, 19.937], [1.641, 5.093, 23.664], [3.388, 0.168, 21.842], [8.638, 6.539, 22.145], [1.637, 2.653, 23.598], [5.006, 4.44, 15.37], [0.047, 3.019, 19.625], [8.638, 10.35, 23.661], [10.388, 5.423, 21.852], [6.67, 8.059, 19.364], [10.387, 9.203, 23.24], [3.425, 7.93, 19.487], [5.072, 6.726, 19.909], [5.138, 2.652, 23.599], [10.38, 2.698, 21.646], [8.474, 5.353, 18.338], [5.138, 5.092, 23.663], [10.203, 8.079, 19.487], [10.379, 7.95, 21.659], [8.635, 7.907, 23.62], [10.484, 4.555, 18.259], [6.886, 2.696, 21.645], [3.415, 1.556, 17.84], [8.637, 1.286, 22.13], [7.041, 2.593, 19.501], [5.14, 6.535, 22.141], [6.889, 3.945, 23.233], [8.361, 9.157, 19.06], [9.964, 7.172, 17.684], [0.924, 7.143, 15.148], [1.617, 0.313, 17.504], [3.388, 9.201, 23.237], [6.89, 5.421, 21.85], [1.639, 10.348, 23.658], [8.992, 0.347, 18.132], [5.137, 10.348, 23.659], [1.635, 7.907, 23.612], [8.64, 5.094, 23.665], [4.206, 2.194, 15.592], [3.268, 2.738, 19.518], [6.888, 9.201, 23.239], [1.678, 1.575, 20.009], [1.638, 6.536, 22.141], [6.889, 0.168, 21.845], [3.385, 7.946, 21.656], [3.146, 6.632, 17.885], [5.553, 5.703, 14.211], [8.695, 1.896, 16.705], [1.711, 5.324, 14.111], [10.174, 3.501, 16.509], [10.203, 8.023, 15.98], [4.578, 0.172, 16.14], [7.03, 6.678, 17.952], [8.516, 4.804, 11.539], [8.187, 7.975, 13.131], [5.647, 6.983, 15.486], [2.105, 1.169, 15.598], [0.098, 9.798, 16.486], [8.817, 4.608, 16.411], [0.265, 9.944, 18.942], [1.988, 5.164, 18.025], [0.188, 2.925, 14.823], [3.581, 4.12, 18.016], [5.186, 5.603, 17.374], [6.901, 0.869, 18.402], [8.01, 1.841, 14.212], [3.863, 6.182, 13.52], [5.706, 8.812, 17.536], [5.496, 2.475, 12.315]]}, "structure_after_r2SCAN": {"cell_angstrom": [10.5, 10.5, 29.0], "elements": "O Si Si Si O O O Si O O O Si Si O Si O Si Si Si O Si O O Si O O O Si Si O O O O O Si O O Si O O Si O O O O Si O O Si O O O O Si O Si O O O Si Si O O Si O O O O O O O O O O O O O O O Hf O O O Hf O O O Hf O O Hf O Hf O O O O Hf O O O Hf O O Hf O O Hf Hf Hf O O O Hf O Hf O O O O O Hf Hf Hf Hf O O O Hf Hf O O Hf O O O Hf Hf Hf O Hf O O O Ti O Dy Ti Ti O O O Ti O O O O O Ti O O Dy O O O O Ti", "tags": "00111100000110111001000110100110001110100111110011010100111110001101111012212111111212121221211121122221122121122121221212122111122212221121222111111111111111111111111", "positions_angstrom": [[3.377, 3.662, 6.012], [4.443, 4.417, 6.996], [7.302, 6.766, 9.016], [1.629, 2.255, 14.194], [3.954, 8.847, 14.065], [2.126, 7.483, 12.296], [4.053, 10.207, 8.461], [3.452, 9.07, 7.458], [10.32, 10.194, 5.825], [0.429, 7.787, 7.109], [9.6, 4.135, 7.323], [5.86, 9.327, 11.761], [5.347, 0.258, 9.227], [0.727, 4.237, 5.368], [7.497, 1.638, 15.577], [4.324, 2.784, 10.939], [0.801, 8.112, 11.507], [1.226, 7.245, 8.457], [0.24, 4.218, 8.442], [6.089, 4.404, 12.473], [5.361, 7.169, 6.94], [0.87, 9.965, 8.28], [9.397, 2.346, 5.335], [7.908, 9.363, 9.566], [0.58, 1.222, 10.278], [4.699, 8.564, 6.554], [9.69, 2.658, 12.107], [9.644, 3.925, 5.736], [10.428, 0.563, 8.956], [1.115, 9.674, 11.678], [9.106, 10.384, 9.587], [4.219, 6.012, 6.873], [7.773, 5.666, 7.968], [6.551, 6.678, 5.948], [0.465, 0.634, 11.816], [7.209, 6.659, 13.157], [10.237, 3.807, 9.882], [0.819, 9.331, 6.78], [6.152, 2.392, 16.024], [2.749, 7.837, 8.295], [1.814, 3.294, 6.215], [8.406, 7.948, 8.988], [1.434, 1.428, 12.832], [3.066, 9.756, 18.104], [9.862, 7.735, 12.154], [3.642, 7.835, 12.873], [6.019, 4.172, 6.603], [0.948, 5.666, 8.553], [8.528, 1.67, 12.623], [5.501, 1.796, 8.817], [9.992, 1.498, 7.702], [7.327, 8.983, 11.061], [1.41, 1.772, 5.804], [5.057, 3.164, 9.544], [2.364, 9.515, 6.329], [7.235, 5.285, 6.458], [6.683, 9.995, 8.738], [6.435, 3.916, 9.985], [0.772, 7.732, 9.944], [9.996, 4.108, 11.459], [7.007, 4.886, 11.18], [4.112, 3.984, 8.52], [5.928, 7.349, 8.468], [10.37, 1.303, 6.121], [6.9, 6.34, 10.508], [0.64, 4.884, 12.222], [1.483, 3.366, 7.813], [9.441, 0.312, 12.457], [5.25, 10.556, 10.867], [7.19, 1.744, 11.71], [4.713, 8.183, 11.676], [8.346, 4.826, 5.342], [6.519, 9.421, 13.255], [3.519, 5.602, 21.504], [10.518, 0.351, 21.501], [9.022, 1.623, 19.545], [7.018, 8.129, 21.314], [4.924, 1.78, 13.649], [8.773, 8.27, 14.694], [5.073, 0.287, 17.996], [1.495, 4.847, 16.078], [0.407, 2.181, 17.528], [2.817, 3.379, 14.13], [10.519, 4.128, 22.89], [1.899, 4.357, 19.445], [8.767, 2.834, 23.261], [8.766, 4.07, 19.484], [1.768, 1.465, 21.783], [5.206, 9.517, 19.606], [5.267, 8.087, 23.269], [3.519, 4.127, 22.886], [7.416, 10.52, 15.71], [5.27, 1.464, 21.784], [8.786, 6.902, 19.688], [1.686, 7.295, 19.603], [6.719, 4.348, 18.093], [3.517, 2.876, 21.3], [5.688, 9.259, 15.234], [5.21, 2.0, 19.607], [1.772, 5.274, 23.32], [3.518, 0.349, 21.498], [8.768, 6.72, 21.801], [1.768, 2.834, 23.254], [5.098, 4.558, 15.211], [0.139, 3.208, 19.298], [8.769, 10.531, 23.317], [10.519, 5.604, 21.508], [6.8, 8.239, 19.065], [10.517, 9.384, 22.896], [3.559, 8.118, 19.16], [5.197, 6.874, 19.559], [5.268, 2.833, 23.256], [10.511, 2.88, 21.302], [8.552, 5.523, 18.037], [5.269, 5.273, 23.319], [10.337, 8.25, 19.176], [10.509, 8.131, 21.315], [8.766, 8.088, 23.276], [10.563, 4.771, 17.974], [7.017, 2.877, 21.301], [3.541, 1.772, 17.548], [8.768, 1.467, 21.786], [7.175, 2.747, 19.156], [5.27, 6.716, 21.797], [7.02, 4.126, 22.889], [8.498, 9.292, 18.743], [10.149, 7.368, 17.379], [1.017, 7.38, 14.865], [1.713, 0.547, 17.339], [3.518, 9.382, 22.893], [7.02, 5.602, 21.506], [1.77, 10.53, 23.314], [9.098, 0.465, 17.803], [5.267, 10.529, 23.315], [1.766, 8.088, 23.268], [8.77, 5.275, 23.321], [4.244, 2.381, 15.464], [3.391, 2.967, 19.201], [7.018, 9.382, 22.895], [1.824, 1.745, 19.63], [1.768, 6.717, 21.798], [7.019, 0.349, 21.501], [3.516, 8.127, 21.312], [3.238, 6.838, 17.559], [5.633, 5.805, 14.049], [8.711, 2.155, 16.564], [1.806, 5.489, 13.896], [10.248, 3.708, 16.24], [10.312, 8.263, 15.723], [4.655, 0.296, 15.926], [7.174, 6.887, 17.635], [8.544, 4.792, 11.544], [8.238, 8.073, 13.009], [5.688, 7.119, 15.288], [2.205, 1.333, 15.415], [0.124, 10.06, 16.27], [8.901, 4.824, 16.1], [0.375, 10.132, 18.703], [2.063, 5.383, 17.74], [0.266, 3.041, 14.605], [3.657, 4.328, 17.693], [5.281, 5.829, 17.157], [7.02, 0.948, 18.19], [7.977, 2.052, 14.079], [3.94, 6.27, 13.358], [5.741, 8.93, 17.308], [5.588, 2.524, 12.239]]}, "notes_on_the_results": {"known_limit": "Where our DFT code holds a lanthanide's 4f shell in the core, it uses pslibrary's PAW files with an added f projector. That projector was set by agreement with VASP, so a repeat in VASP isn't wholly independent. "}, "run_times": ["melt and quench of 2 cells with the learned potential PET-MAD, 64 runs (167 atoms): 2,048 to 5,146 s each on 4 vCPUs (AMD EPYC, Intel Xeon).", "r²SCAN relaxation in our DFT code, 127 runs (167 atoms): 100 to 1,174 s each on 16 vCPUs (AMD EPYC, Intel Xeon).", "HSE06 single point in our DFT code, 4 runs (167 atoms): 507 to 1,115 s each on 16 vCPUs (AMD EPYC, Intel Xeon)."]}